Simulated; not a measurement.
{"film": "amorphous In–Sn–Zn oxide (In:Sn:Zn = 3:1:2)", "defect": "an oxygen vacancy", "series": "Oxygen vacancies in amorphous In–Sn–Zn oxide (In:Sn:Zn = 3:1:2), from site to site", "method": "Plane-wave PAW DFT in our DFT code, at the one k-point (¼, ¼, ¼) and at the film's own fixed lattice. r²SCAN found the structures, with the middle of a smooth cutoff at 330 eV in the searches and then at 540 eV. HSE06, DD-PBE0 and HISS are single points at those structures, at 510 eV. DD-PBE0 has 1/ε∞ = 0.251 of exact exchange, by the film's calculated ε∞, and HISS is a double range-separated hybrid. An even number of electrons was relaxed without spin, and then tested for a lower magnetic state in r²SCAN, but in the hybrids only at saddles with a narrow gap. \"HSE06, relaxed\" is no single point, but has each structure converged again in HSE06. At each charge DFT relaxed starting structures about the site, and for a full shell that stayed there a learned potential proposed more. The lowest form at the site was taken, which needn't be the lowest in the cell. Where hops were searched, it then settled, step by step, into any lower minimum that it reaches with its electrons kept, either over less than 0.2 eV or, if that minimum is no hop away, by a way no higher than its lowest hop. Values are for the settled form unless they say otherwise. A vacancy lies at that O site of the perfect film which is left over when all O are matched to those by the least movement, so it can move while trapped electrons stay on some of the same metals. An ionised one often settles at another site, and its main level then includes that move. Annealing, which wasn't done, would let an ionised one find lower sites and the glass close up further about it, and so raise its levels. Where no other start held two electrons, some moved metals or an O by 1 to 3 Å to make room for them, and how fast such a form arises is unknown. A formation energy has the Fermi level at the conduction edge, counts O from ½O₂ and H from ½H₂ at rest, and has Kumagai and Oba's correction for a charge's images. A level (q/q′) is the Fermi level at which those charges tie. Levels are counted from the same method's conduction edge in the perfect cell, with its atoms at rest, so a negative one is in the gap and a positive one in the band. That edge is at Γ, from a 2×2×2 mesh. Electrons that spread over more than a quarter of the atoms are the band's, and give no value. Atoms' shares and charges, lengths and harmonic wavenumbers are r²SCAN's. A free energy adds the ideal gas and three modes for each atom that comes or goes, and no other change in the film's vibrations or edges. To see whether the glass itself had relaxed, each full shell's form was undone, with any missing O put back in the best of up to 25 holes. A form one hop away wasn't, and may include such a gain. It's the end of one of the lowest few hops, and others may end lower. A metal counts as bonded to O and to H within 2.65 and 2.45 Å for In, 2.6 and 2.35 Å for Sn and 2.5 and 2.25 Å for Zn. A bond to O is broken or made if it passes that by 0.15 Å on both sides. Coordinates are in Å from the O, the vacant site, the H or the middle of two H.", "film's_making": "The film is modelled by 6 cubic and periodic cells of 145 atoms, with no surface and no hydrogen of their own. They're fully oxidised (In at +3, Sn at +4, Zn at +2), so no cation dopes them, and they have no carriers. A learned potential cooled each from a melt, at 30 K/ps from 1,900 to 700 K, at no pressure. Its cations began mixed at random, and cells so small can't show whether they would separate. r²SCAN relaxed the cells to zero pressure, though a cube keeps a shear stress, mostly of 1 to 2 GPa, and aged them: it put a vacancy (neutral, and +2) or a proton at each O, or a hydride beside each metal atom, relaxed, undid that and relaxed again, and kept forms that were over 0.04 eV lower with no O–O or metal–metal bond. A wider search can still find lower ones. A sputtered or ALD film isn't made so, and its structure may differ.", "known_errors": "A random sample of defects was repeated, across some tens of amorphous oxides of In or Sn with various other cations. At the same structures, 34 r²SCAN levels differed in VASP by 0.03 eV, and 70 formation energies by 0.05 (root mean squares; 2 and 4% of the gap). From each method's conduction edge, 136 levels lay on average 0.53 eV higher in r²SCAN than in the RPA with G₀W₀'s edge, and 0.38 higher in HSE06 (20 and 14% of G₀W₀'s gap). DD-PBE0's and HISS's differed from the RPA's by 2 and 4% of it (root mean squares), though their gaps are 19 and 23% wider. None of those was a one-electron level, or that of a hydroxyl's own search. The following tests are of the same methods in amorphous In–Ga–Zn oxides, and not in this film. At 34 sites r²SCAN's search was repeated with twice the effort and another seed. Of their 60 forms, 49 kept their energy within 0.05 eV. Seven came out lower, by up to 0.4 eV (about 30% of r²SCAN's gap), and four higher, by up to 0.75. Forms in five compositions were relaxed again in cells eight times as large, in r²SCAN at the lower cutoff and with no new search. Some bare vacancies then gave their electrons to the band, and fell by 0.4 to 1.5 eV (30% of r²SCAN's gap or more), so the small cell can hold forms that a film wouldn't. They were all three neutral ones whose filled level lay within 0.3 eV of the conduction edge, three of 13 from there to 0.7, and seven of nine at +1 within 0.6, but none of 13 deeper forms. With electrons kept at the defect, 39 levels moved by 0.05 eV (root mean square; 4% of that gap), and 81 formation energies by 0.06, but 20 others, in which more than five atoms move over 0.5 Å, by 0.18 (15%). Where the ionised vacancy barely stays at its site, how far it settles depends on the search. ", "lab_check": "Nothing that this method gives for defects in this film has been checked against measurements. Against six measured amorphous oxides with Sn or Mg, HSE06's gaps were on average 31% too narrow, and HISS's and DD-PBE0's 12 and 15% off (root mean squares). What follows is of the same method in oxides of In, Ga and Zn alone. We found no measured thermodynamic level or formation energy of this defect in an amorphous film, so those and their trends with composition are unchecked. In crystalline ZnO, each method makes the vacancy deep, with no stable +1 charge, as is observed. Its filled level's depth there was 32% (1.0 eV) less than its absorption peak's energy in HSE06, which misses our bar of 0.8 eV, and 9 to 11% less in DD-PBE0 and HISS. With no bar set, 53 neutral vacancies' filled levels in amorphous InGaZnO₄ were compared with the mean optical depths of states in two sorts of transistor, which were put down to vacancies only by comparison with DFT. On average HSE06's were 17 and 31% too shallow, DD-PBE0's 36 and 13% too deep, and HISS's within 15%. HSE06's gap of amorphous InGaZnO₄ is 21% under measured ones, and DD-PBE0's and HISS's are 8 to 9% over.", "cell": {"atoms": "In30 Sn10 Zn20 O85", "side_Å": 12.29, "film's_density_g/cm³": 6.55}, "site": "cell 2, site 132 (In2Sn), an O that was chosen at random, apart from its cell's others", "that_O_in_the_perfect_film": {"its_metals_(and_how_many_O_each_has)": "In at 2.04 Å (5 O), Sn at 2.07 Å (6 O), In at 2.20 Å (6 O)", "Bader_charge_e": -1.29, "electron's_potential_energy_over_the_mean_at_O_eV": 0.18, "atoms_within_3.5_Å_xyz": "O 0.00 0.00 0.00; In 1.84 -0.25 0.83; Sn 0.53 0.95 -1.77; In -2.02 -0.84 -0.24; O -1.59 0.41 -1.95; O 2.45 0.04 -1.27; O -0.17 2.66 -0.93; O 1.74 -2.44 0.84; O -1.28 -2.58 -1.24; O 1.06 -0.72 2.86; Zn -0.05 3.04 1.08; O -3.03 1.10 0.19; Zn -2.10 2.18 -1.17; O 1.79 2.55 0.92; O -1.90 0.01 2.68; Zn 0.36 -3.30 -0.30; O 0.52 -0.27 -3.42"}, "cell's_gap_eV": {"r²SCAN": 1.05, "HSE06": 2.12, "DD-PBE0": 2.82, "HISS": 3.04, "HSE06, relaxed": 2.2}, "calculated_static_permittivity_in_the_correction": 14.7, "charges": [{"charge": "+2", "starting_structures": "28, of which 1 went to another place or bonding", "film's_change": {"furthest_move": "O by 0.55 Å", "move_over_0.5_Å": "1 O, 1 Sn and 1 In", "bonds_broken": "2 In–O", "bonds_made": "1 Sn–O and 1 Zn–O"}, "atoms_within_3.5_Å_xyz": "In 1.91 -0.05 0.81; O 1.90 0.07 -1.25; O -1.42 0.31 -1.76; Sn 0.45 1.23 -2.23; In -2.49 -1.01 -0.45; O -0.12 2.59 -0.85; O 1.69 -2.29 0.77; O 1.04 -0.60 2.70; O 1.79 2.37 0.97; Zn -2.07 2.12 -1.00; O -1.37 -2.60 -1.22; O -1.83 0.02 2.61; Zn 0.28 -3.27 -0.26; O -3.13 1.03 0.17; Zn 0.01 3.11 1.17", "formation_energy_eV": {"r²SCAN": 2.08, "HSE06": 2.17, "DD-PBE0": 2.81, "HISS": 3.2, "HSE06, relaxed": 2.25}, "of_which_the_images'_correction_in_r²SCAN_eV": 0.4}, {"charge": "+1", "starting_structures": "5, of which 5 gave electrons to the conduction band", "no_form": "r²SCAN found none here, and the hybrids weren't tried."}, {"charge": "0", "starting_structures": "31, of which 11 gave electrons to the conduction band", "trapped_electrons": {"of_the_highest_filled_level": "In with 4 O has 17% (and gains 0.51 e), Sn with 5 O has 14% (and gains 0.55 e)", "closest_of_those_metals": "In–Sn at 2.81 Å, against 3.15 in the perfect film"}, "film's_change": {"furthest_move": "O by 0.58 Å", "move_over_0.5_Å": "1 O", "bonds_broken": "1 In–O", "bonds_made": "1 Zn–O"}, "atoms_within_3.5_Å_xyz": "In 1.76 -0.11 0.74; Sn 0.70 0.91 -1.65; O -1.43 0.28 -1.76; In -2.43 -0.98 -0.38; O -0.14 2.64 -0.86; O 1.69 -2.37 0.82; O 1.00 -0.65 2.78; O 2.73 -0.04 -1.35; Zn -2.02 2.12 -1.12; O -1.34 -2.61 -1.18; O -1.87 0.01 2.67; O -3.08 1.08 0.17; Zn -0.02 3.12 1.14; O 1.83 2.64 0.97; Zn 0.32 -3.33 -0.26; O 0.59 -0.24 -3.38", "trapped_electrons'_Kohn–Sham_level_eV": {"r²SCAN": -0.34, "HSE06": -0.85, "DD-PBE0": -1.51, "HISS": -1.35, "HSE06, relaxed": -1.0}, "formation_energy_eV": {"r²SCAN": 3.03, "HSE06": 2.77, "DD-PBE0": 2.79, "HISS": 3.12, "HSE06, relaxed": 2.76}}], "level_(+2/0)_from_the_conduction_edge_eV": {"r²SCAN": 0.47, "HSE06": 0.3, "DD-PBE0": -0.01, "HISS": -0.04, "HSE06, relaxed": 0.26}, "stable_charge_at_the_conduction_edge,_before_any_hop": {"r²SCAN": "+2", "HSE06": "+2", "DD-PBE0": "0", "HISS": "0", "HSE06, relaxed": "+2"}, "those_methods_agree_on_it": false, "notes": ["At charge 0, r²SCAN's search found a way under 0.2 eV high on which it gives electrons to the conduction band."], "note_on_the_runs": "A run of rough relaxations has up to four, with the time of all and the steps of the longest.", "run_times": ["rough r²SCAN relaxations of a search, in our DFT code, 24 runs (144 to 145 atoms): 51 to 1,000 s each on 4 vCPUs (AMD EPYC, Intel Xeon).", "relaxations with a learned potential, and not DFT, 2 runs (144 atoms): 6 to 7 s each on one shared H100.", "r²SCAN relaxation and single point, in our DFT code, 5 runs (144 to 145 atoms): 170 to 299 s each on 8 vCPUs (AMD EPYC, Intel Xeon).", "single points in HSE06, DD-PBE0, HISS, with the search for lower states, in our DFT code, 3 runs (144 to 145 atoms): 41 to 48 s each on one H100.", "HSE06 relaxation and single point, in our DFT code, 3 runs (144 to 145 atoms): 22 to 26 s each on one H100.", "the molecule O₂ in each method, in our DFT code (2 atoms): 559 s on 8 vCPUs (Intel Xeon).", "r²SCAN force constants by finite differences, in our DFT code (145 atoms): 282 s on 8 vCPUs (Intel Xeon).", "single points in r²SCAN, HSE06, DD-PBE0, HISS, with the search for lower states, in our DFT code (145 atoms): 120 s on one H100.", "single points in HSE06, with the search for lower states, in our DFT code (145 atoms): 35 s on one H100."]}